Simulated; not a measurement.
{"step": "Cu(dmap)2* → Cu(dmap)* + dmap*", "covered_by": "Cu*, 40 in the cell, or 21.9 a nm²", "abbreviations": {"dmap": "1-dimethylamino-2-propoxide, C5H12NO"}, "face": "θ-CuAl₂(001)", "about": "Part of a network of reactions for the thermal atomic layer deposition of CuAl2 on itself. The slab was cut from the crystal at rev-vdW-DF2's lattice (a = 6.044, c = 4.870 Å), and is 7.1 Å thick, with its lowest 55% of atoms held and Al outermost. In rev-vdW-DF2 it had the lowest surface energy of 29 endings of 9 low-index faces that aren't polar, each in its smallest cell, at chemical potentials midway between those of the film's equilibria with its two neighbouring solids. In rev-vdW-DF2's tests of this slab with Cl, CO and an adatom, a finer k-mesh than the energies' moved an energy of adsorption by up to 0.07 eV (5.8%), a wider cell (where the site was the same) by 0.02 eV (1.8%), and more held layers by 0.10 eV (8.0%), where the percentages are of those energies' mean size. The film is taken to be this form of the crystal, though it may grow in another, or be amorphous.", "method": "Plane-wave PAW DFT in our DFT code. rev-vdW-DF2 made the structures and vibrations, from starts that learned potentials proposed, and r²SCAN+rVV10, optB88-vdW and RPBE are single points on those structures. optB88-vdW is close kin to rev-vdW-DF2, so their agreement shows little. RPBE has no dispersion, so it binds large fragments too weakly, to the slab and to each other. A star marks what is adsorbed. Energies are electronic, with no zero-point energy unless they say so. PET-MAD ran with D3 dispersion. The slab is Al80Cu30, with its lowest 60 atoms held, in a cell of 1.83 nm² by 27.5 Å, with a dipole correction. Its k-mesh is 2×2 shifted for structures and 3×3 for energies, which are extrapolated from a Gaussian smearing of 0.2 eV. Each energy had a search for lower electronic states. rev-vdW-DF2's also tested for a magnet, and the other methods have spin only where it found one. In a bond or a structure the slab's atoms are marked (s) and the layer's (l), and z is from the slab's highest atom under the layer alone. Atoms count as bonded within 1.22 times the sum of their covalent radii plus 0.1 Å, and hollows of different stacking aren't told apart. Wavenumbers are with the slab held still, so by the reduced mass the stretch of a bond to one of its atoms is too low, by up to about half where that atom is much the lighter. The layer is held still too, so the stretch of a heavy atom's bond to one of its light atoms can be several times too low. The layer serves as the surface. Its atoms stay near their places in the lowest arrangement found in which all touch the slab, and none of the slab's moves by over about 1.8 Å. Each energy is taken against that layer alone. Whatever the equation names is added to the whole layer. Whether such a layer would form, or last at a process's temperature, isn't tested here. Each reactant and product is at its lowest found, in a cell of its own with the whole layer.", "the_layer_alone_in_rev-vdW-DF2": {"copies_by_their_bonds": {"Cu to 1 Al": 15, "Cu to 4 Al": 12, "Cu to 6 Al and 2 Cu": 3, "Cu to 2 Al": 3, "Cu to 3 Al and 1 Cu": 2, "Cu to 3 Al": 2, "Cu to 7 Al and 2 Cu": 1, "Cu to 6 Al and 1 Cu": 1, "Cu to 6 Al": 1}, "contacts_of_bonding_length_between_copies": {"Cu–Cu": 100}, "it_rebuilds_the_face": "It moves atoms of the slab by up to about 1.6 Å."}, "search": "The learned potential PET-MAD began 32 scans, and refined the lowest. DFT tried 3 of its lowest paths, and a lower one may exist. Moves between sites are taken to be faster than the step.", "known_errors": ["Against 15 barriers of small molecules on Ru, Rh, Ir and NiAl, derived from measurements (three are those of functionals that match molecular beams, one of them RPBE), the mean absolute error was 0.41 eV (46% of the mean size) in rev-vdW-DF2, 0.50 (55%) in r²SCAN+rVV10, 0.35 (39%) in optB88-vdW and 0.16 (18%) in RPBE. On average rev-vdW-DF2 put the 7 from the gas 0.56 eV (77%) too low, the 5 splittings on the surface 0.29 eV (31%) too low and the 3 recombinations 0.28 eV (22%) too high. In rev-vdW-DF2, 29 differences between them of over 0.2 eV (0.87 on average) were 58% off, and 86% had the right sign. So rev-vdW-DF2 missed our pass mark (0.2 eV and 25%, with differences under 50% off and 85% right in sign). RPBE met it. Trends between faces are barely tested. No measured case had a halogen, a precursor or a large ligand, or was on Mo or a silicide.", "In all 26 whole reactions that were checked against tabulated enthalpies (of metal halides, carbonyls and RuO₄), all four methods put the way from the gaseous precursor to the film too far uphill, by a mean 1.6 to 1.9 eV a molecule (47% to 57% of the mean size). Their spread doesn't show this error, and how it's shared among the steps is unknown.", "That check is of clean faces. Among spectators only two values were checked, water's binding among O on Ru and CO's barrier to burning among O on Rh (with 0.44 of a layer, against the measured 0.5), and the mean absolute error was 0.18 eV (20% of the mean size) in rev-vdW-DF2, 0.33 (37%) in r²SCAN+rVV10, 0.18 (21%) in optB88-vdW and 0.27 (30%) in RPBE. These are too few for a pass.", "A lower arrangement may exist. A fragment that is no step's reactant has seldom had such a start.", "Of 161 random states and tops on covered faces, a search twice as long from another seed found one lower by over 0.1 eV for 29 (18%), by 1.12 eV at most, and only a higher one for 25. It found one for 1 of the 2 that had none.", "In 14 random cases with no spin in the narrower cells, VASP's r²SCAN+rVV10 gave the saddles' heights over their two ends within 0.008 eV of this program's on average (1.0% of their mean size), and 0.04 eV at worst."], "outcome": "The top is a saddle that was converged on DFT's forces, with a negative curvature along its mode. DFT relaxations from its two sides gave the structures before and after it. Those could stop at 0.05 eV/Å, so either may be a shelf and no true minimum. The Cu–O distance is already 2.38 Å in the minimum before this saddle, as such a bond is stretched in the reactant too.", "top_above_the_reactants_eV": {"covered": {"rev-vdW-DF2": 0.3, "r²SCAN+rVV10": 0.23, "optB88-vdW": 0.33, "RPBE": 0.25, "range": "0.10 eV, 36% of their mean size (0.10 eV without RPBE)"}, "clean": {"rev-vdW-DF2": 0.18, "r²SCAN+rVV10": 0.24, "optB88-vdW": 0.15, "RPBE": 0.06}}, "top_above_the_free_molecule_eV": {"covered": {"rev-vdW-DF2": -3.9, "r²SCAN+rVV10": -4.55, "optB88-vdW": -4.05, "RPBE": -1.57, "range": "2.98 eV, 85% of their mean size (0.65 eV without RPBE)", "signs": "agree"}, "clean": {"rev-vdW-DF2": -4.66, "r²SCAN+rVV10": -4.82, "optB88-vdW": -4.87, "RPBE": -2.59}}, "rise_of_the_top_from_the_clean_face_eV": {"rev-vdW-DF2": 0.76, "r²SCAN+rVV10": 0.26, "optB88-vdW": 0.82, "RPBE": 1.02, "range": "0.76 eV, 106% of their mean size (0.56 eV without RPBE)", "signs": "agree"}, "rates": {"about": "By transition-state theory, at kT/h over the highest in free energy of the top and the two sides, with no tunnelling, diffusion or count of equivalent paths. Where two fragments meet, a constant is per site, and is to be multiplied by both coverages. The adsorbate's atoms vibrate harmonically on a rigid slab, with imaginary modes and those under 50 cm⁻¹ raised to that, which understates the entropy of what is loosely bound. They leave out the layer's own vibrations and the entropy of its arrangements. The products apart have no energy here, so no rise to them is counted.", "°C": [200, 300, 400], "forward": {"rev-vdW-DF2_zero_point_change_to_the_top_eV": -0.01, "rev-vdW-DF2_prefactor_over_the_top_at_300_°C_per_s": "1.8e+12", "log10_rate_constant_per_s": {"rev-vdW-DF2": [9.2, 9.7, 10.1], "r²SCAN+rVV10": [9.9, 10.3, 10.6], "optB88-vdW": [8.9, 9.5, 9.9], "RPBE": [9.7, 10.1, 10.4], "range": [1.0, 0.8, 0.7], "range_without_RPBE": [1.0, 0.8, 0.7]}}, "from_the_gas": {"about": "Of an ideal gas that is trapped at every collision, and then either leaves or takes this step, on 15 sites a nm².", "collisions_per_site_and_s_at_10_Pa": [4900.0, 4500.0, 4100.0], "log10_chance_per_collision": {"rev-vdW-DF2": [0.0, 0.0, 0.0], "r²SCAN+rVV10": [0.0, 0.0, 0.0], "optB88-vdW": [0.0, 0.0, 0.0], "RPBE": [0.0, 0.0, 0.0], "range": [0.0, 0.0, 0.0], "range_without_RPBE": [0.0, 0.0, 0.0]}}}, "in_rev-vdW-DF2": {"apart": {"Cu(dmap)2*": "Cu to 5 Cu; O to 2 Cu (×2); N to 1 Cu"}, "along_the_path": {"before": {"eV_against_the_top_on_the_structures_mesh": -0.34, "parting_Cu1–O27_Å": 2.38, "bonded": "Cu to 5 Cu; O to 2 Cu (×2); N to 1 Cu"}, "top": {"eV_against_the_top_on_the_structures_mesh": 0.0, "parting_Cu1–O27_Å": 3.43, "bonded": "Cu to 4 Cu; O to 2 Cu (×2); N to 1 Cu"}, "after": {"eV_against_the_top_on_the_structures_mesh": -0.21, "parting_Cu1–O27_Å": 4.3, "bonded": "Cu to 6 Cu; O to 2 Cu (×2); N to 1 Cu"}}, "at_the_top": {"bonds_to_the_slab_Å": {"Cu1–Cu(l)": [2.43, 2.46, 2.48, 2.49], "O8–Cu(l)": [1.95, 2.0], "O27–Cu(l)": [1.95, 1.98], "N31–Cu(l)": [2.14]}, "own_bonds_Å": {"C2–C6": 1.53, "C6–O8": 1.42, "C6–C9": 1.54, "Cu1–N12": 2.05, "C9–N12": 1.5, "N12–C13": 1.48, "N12–C17": 1.48, "C21–C25": 1.52, "C25–O27": 1.43, "C25–C28": 1.53, "C28–N31": 1.49, "N31–C32": 1.48, "N31–C36": 1.48}, "bader_charge_e": -0.81, "bader_charges_e": {"Cu1": 0.21, "C2": 0.01, "C6": 0.55, "O8": -1.08, "C9": 0.28, "N12": -0.94, "C13": 0.29, "C17": 0.29, "C21": 0.02, "C25": 0.51, "O27": -1.07, "C28": 0.29, "N31": -0.94, "C32": 0.29, "C36": 0.29}, "work_function_eV": {"the_layer_alone": 4.73, "with_it": 3.54}, "wavenumbers_cm-1": "44 47 55 58 68 83 88 114 118 125 132 161 180 183 188 191 212 231 241 241 253 266 285 294 296 305 324 344 346 379 426 438 448 459 472 485 533 549 553 809 828 843 854 890 902 916 920 980 988 999 1009 1045 1050 1067 1076 1082 1088 1107 1113 1145 1158 1164 1165 1219 1223 1264 1266 1287 1294 1305 1315 1343 1344 1354 1356 1383 1390 1402 1405 1417 1421 1424 1424 1428 1428 1430 1434 1436 1441 1442 1445 1447 1457 2815 2842 2858 2876 2877 2879 2884 2886 2898 2920 2929 2969 2983 2984 2984 2986 2995 3003 3004 3010 3020 3023 3024 3049", "structure_Å": "Cu1 0.00 0.00 3.21; C2 -4.59 0.37 4.97; H3 -4.75 0.93 5.91; H4 -5.42 -0.33 4.83; H5 -4.60 1.08 4.13; C6 -3.26 -0.39 5.00; H7 -3.29 -1.10 5.86; O8 -3.08 -1.18 3.83; C9 -2.12 0.61 5.24; H10 -2.27 1.02 6.26; H11 -2.22 1.46 4.52; N12 -0.72 0.11 5.13; C13 -0.55 -1.20 5.79; H14 -1.18 -1.94 5.29; H15 0.49 -1.51 5.70; H16 -0.83 -1.13 6.86; C17 0.17 1.11 5.75; H18 1.22 0.80 5.64; H19 0.04 2.09 5.25; H20 -0.06 1.23 6.83; C21 3.16 -3.24 5.39; H22 2.59 -2.64 6.11; H23 3.80 -3.94 5.96; H24 3.81 -2.57 4.82; C25 2.23 -4.00 4.45; H26 2.85 -4.63 3.78; O27 1.48 -3.07 3.68; C28 1.24 -4.90 5.20; H29 1.60 -5.12 6.23; H30 0.30 -4.34 5.29; N31 0.97 -6.18 4.51; C32 -0.31 -6.73 5.02; H33 -0.26 -6.86 6.12; H34 -1.13 -6.06 4.76; H35 -0.49 -7.71 4.56; C36 2.05 -7.14 4.82; H37 2.11 -7.31 5.91; H38 3.02 -6.75 4.46; H39 1.86 -8.09 4.31; Cu(l) -2.17 -0.57 2.22; Cu(l) -0.51 1.21 1.09; Cu(l) 0.13 -1.25 1.13; Cu(l) 1.97 0.42 1.76; Cu(l) -4.38 -2.00 2.55; Cu(l) 2.33 -1.96 2.31; Cu(l) 0.27 -3.54 2.18; Cu(l) 0.85 -6.01 2.38"}}, "notes": ["On the clean face, the Cu–O distance is already 2.28 Å in the minimum before the saddle, which is past what counts as a bond. "], "doubts": ["Some of these results are doubtful; see the notes after them."], "notes_on_the_results": {"doubts": ["Cu(dmap)2* moves distant atoms of the slab or the layer by up to 0.91 Å, so its energy may include a change of the face itself.", "Cu(dmap)2* is 0.25 eV higher in rev-vdW-DF2 in the lowest pose found with no bond past the usual limit.", "Cu(dmap)2* on the clean face is 0.27 eV higher in rev-vdW-DF2 in the lowest pose found with no bond past the usual limit.", "On a rigid slab the saddle has no imaginary mode, so its lowest one is left out of the rates.", "The layer itself may not last. In rev-vdW-DF2 a structure of it in which one of the slab's atoms left its site lay 0.98 eV lower, and was set aside."]}, "run_times": ["a search for a fragment's layers with the learned potential PET-MAD (153 atoms): 6,309 s on 16 vCPUs (AMD EPYC).", "anneals by molecular dynamics, and relaxations with a learned potential, and not DFT (150 atoms): 49 s on one shared H100.", "relaxations with a learned potential, and not DFT (150 atoms): 2 s on one shared H100.", "rev-vdW-DF2 relaxation of a slab in our DFT code, 5 runs (150 atoms): 209 to 1,062 s each on 16 vCPUs (AMD EPYC, Intel Xeon).", "a run of our DFT code that needed more memory, 4 runs (150 to 189 atoms): 253 to 640 s each on 16 vCPUs (AMD EPYC, Intel Xeon).", "rev-vdW-DF2 single point on a slab in our DFT code, with a search for lower electronic states, 4 runs (150 to 189 atoms): 385 to 579 s each on 32 vCPUs (AMD EPYC, Intel Xeon).", "a search for a fragment's poses with the learned potential PET-MAD (189 atoms): 4,950 s on 16 vCPUs (Intel Xeon).", "a search for a step's saddles with the learned potential PET-MAD (189 atoms): 4,543 s on 16 vCPUs (Intel Xeon).", "rev-vdW-DF2 search for a saddle and its ends in our DFT code, with the learned potential PET-MAD choosing the steps, 4 runs (189 atoms): 577 to 17,248 s each on 16 vCPUs (AMD EPYC, Intel Xeon).", "r²SCAN+rVV10 single point on a slab in our DFT code, with a search for lower electronic states, 3 runs (150 to 189 atoms): 329 to 896 s each on 16 vCPUs (AMD EPYC, Intel Xeon).", "optB88-vdW single point on a slab in our DFT code, with a search for lower electronic states, 3 runs (150 to 189 atoms): 134 to 162 s each on 16 vCPUs (AMD EPYC, Intel Xeon).", "RPBE single point on a slab in our DFT code, with a search for lower electronic states, 3 runs (150 to 189 atoms): 112 to 204 s each on 16 vCPUs (Intel Xeon).", "rev-vdW-DF2 single point on a slab in our DFT code, with a search for lower electronic states, 2 runs (150 atoms): 55 to 130 s each on 16 vCPUs (AMD EPYC, Intel Xeon).", "rev-vdW-DF2 force constants of an adsorbate by finite differences in our DFT code, 7 runs (189 atoms): 1,501 to 5,846 s each on 16 vCPUs (AMD EPYC, Intel Xeon)."]}